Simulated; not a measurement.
{"formula": "C26H10F2N4S2", "space_group": "P-1", "property": "spin–orbit splittings at the band edges", "method": {"name": "r²SCAN with spin–orbit coupling", "program": "dft", "known_error": "In our tests on 11 semiconductors with no atom heavier than tellurium, r²SCAN's split-off energies were typically 5% under the measured ones (in Carrier and Wei, arXiv:cond-mat/0403409), while its gaps are usually too narrow, and its spin splittings have had only one test against measurement (Sakano et al., arXiv:1205.3005)."}, "notes": ["The bands, and so the gap, were made self-consistent with spin–orbit coupling, with no atom moved.", "The crystal has an inversion, which with time reversal keeps every level twofold, so no band's spins are split.", "Coordinates of k are in the reciprocal axes of the conventional cell."], "caution": "The crystal's structure or ground state is in some doubt; see the notes after the results.", "structure": {"cell": {"a": 6.921, "b": 7.755, "c": 9.042, "alpha": 80.58, "beta": 89.48, "gamma": 86.77}, "sites": [["C", "2i", 0.0047, 0.4483, 0.3568], ["C", "2i", 0.0482, 0.6631, 0.5204], ["C", "2i", 0.0567, 0.6202, 0.3718], ["C", "2i", 0.1137, 0.7386, 0.2483], ["C", "2i", 0.13, 0.6905, 0.1039], ["C", "2i", 0.1612, 0.913, 0.2524], ["C", "2i", 0.3065, 0.0301, 0.7415], ["C", "2i", 0.3174, 0.1003, 0.8744], ["C", "2i", 0.3531, 0.1273, 0.6054], ["C", "2i", 0.3741, 0.269, 0.8745], ["C", "2i", 0.416, 0.2967, 0.6021], ["C", "2i", 0.4241, 0.3669, 0.7379], ["C", "2i", 0.4749, 0.4214, 0.4799], ["H", "2i", 0.0051, 0.4065, 0.248], ["H", "2i", 0.2584, 0.8989, 0.7473], ["H", "2i", 0.2797, 0.0221, 0.9798], ["H", "2i", 0.3409, 0.0758, 0.5015], ["H", "2i", 0.3779, 0.3223, 0.9779], ["N", "2i", 0.1488, 0.6558, 0.9845], ["N", "2i", 0.2016, 0.0573, 0.2448], ["S", "2i", 0.5003, 0.4192, 0.2894], ["F", "2i", 0.0985, 0.8226, 0.5358]], "relaxed_in": "r²SCAN+rVV10", "starting_structure": "a measured one from the Crystallography Open Database"}, "values": {"r²SCAN_gap_without_the_coupling_eV": 0.5, "r²SCAN_gap_with_the_coupling_eV": 0.5, "valence_top_at": "Γ", "conduction_bottom_at": "zone-boundary point k = (0, 0.5, 0.5)", "valence_spin_splitting_meV": 0, "valence_spin_splitting_coefficient_α_eV_Å": 0, "conduction_spin_splitting_meV": 0, "conduction_spin_splitting_coefficient_α_eV_Å": 0}, "ground_state": {"method": "r²SCAN+rVV10", "program": "dft", "energy_above_hull_meV_per_atom": 371, "magnetic_order": "none"}, "notes_on_the_results": {"notes": ["Without the coupling, neither edge is a threefold level that lies clear of the other bands, so no split-off energy is given.", "The remaining notes are on the crystal's structure and ground state.", "Its volume ends 7% smaller than in the measured structure from which it began. The calculation leaves out thermal and zero-point expansion.", "In our tests on crystals of molecules, so narrow a gap in r²SCAN+rVV10 was typically 25 to 40% narrower than HSE06's, which may itself be too narrow."]}, "run_times": {"this_property": ["r²SCAN single point, 2 runs (44 atoms): 6 s (24 k-points) and 31 s (90 k-points) on 16 vCPUs.", "r²SCAN single point with band energies, 3 runs (44 atoms, 48 k-points): from 16 s (bands at 15 k-points) to 24 s (bands at 155 k-points) on 16 vCPUs, summing to 63 s.", "r²SCAN+SOC single point with band energies (44 atoms, 36 k-points, with a search for the band edges over many further k-points): 29 s on 16 vCPUs (AMD EPYC).", "Together these used 34 vCPU-minutes."]}}